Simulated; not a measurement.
{"formula": "BaTm2ZnO5", "space_group": "Pnma", "property": "the electronic and static permittivities, Born charges and optical vibrations at Γ", "method": {"name": "the dielectric response, starting from the crystal as relaxed in r²SCAN+rVV10", "program": "our DFT code", "run_in": "r²SCAN+rVV10", "as_run": ["Our DFT code calculated the response to a field by perturbation theory in r²SCAN, and the vibrations at Γ from displacements in r²SCAN+rVV10, for the relaxed crystal."], "by_quantity": ["birefringence: r²SCAN, of the electrons alone, at long wavelengths; in size", "electronic permittivity: r²SCAN", "refractive index: r²SCAN, of the electrons alone, at long wavelengths"], "in_general": "Perturbation theory gives the electronic permittivity and, except in most magnets, the Born charges. Where it can't take the ground state's functional, another stands in. Harmonic vibrations give the ions' part. Against measurements, r²SCAN's electronic permittivity was typically 5% off (HSE06's 2%), at worst 31% high or 66% low, and the top frequency 3%. Across 120 crystals, r²SCAN's static permittivity was typically 4% off below 20, and 21% above. Our DFT code gives the electrons' response and force constants. A repeat uses VASP. Our own scripts take slopes where runs give only forces or Berry phases, impose symmetry and sum rules, find the modes, and apply Gonze and Lee's formulas.", "caveats": ["Our PAW files hold the 4f electrons of Tm in the core, as those of a trivalent ion, so its 4f moments and levels are left out unless a method treats that shell by name."]}, "notes": ["Our DFT code calculated the response to a field by perturbation theory in r²SCAN, and the vibrations at Γ from displacements in r²SCAN+rVV10, for the relaxed crystal."], "values": {"electronic_permittivity": "4.18 (in r²SCAN)", "static_permittivity": 17.2, "refractive_index": "2.046 (in r²SCAN)", "birefringence": "0.018 (in r²SCAN)", "lowest_optical_vibration_at_Γ_in_cm⁻¹": 57, "highest_vibration_at_Γ_without_the_longitudinal_shift_in_cm⁻¹": 628, "highest_vibration_at_Γ_with_the_longitudinal_shift_in_cm⁻¹": 628}, "structure": {"cell": {"a": 12.126, "b": 5.622, "c": 6.935}, "sites": [["Ba", "4c", 0.1004, 0.25, 0.078], ["Tm", "4c", 0.2078, 0.25, 0.6219], ["Tm", "4c", 0.4256, 0.25, 0.9015], ["Zn", "4c", 0.3487, 0.25, 0.309], ["O", "4c", 0.3979, 0.25, 0.579], ["O", "8d", 0.0654, 0.5006, 0.665], ["O", "8d", 0.2245, 0.5005, 0.3623]], "relaxed_in": "r²SCAN+rVV10", "starting_structure": "a measured one from the Crystallography Open Database"}, "notes_on_the_results": {"notes": ["Electronic permittivity ε∞, with the ions held: 4.22 along a, 4.19 along b and 4.15 along c, with a mean of 4.18. Well below the gap and above the vibrations, the mean gives a refractive index of 2.046, and the birefringence is 0.018.", "Born charges in e, as means over directions, with their range over an element's sites: Ba +2.79, Tm +3.66 to +3.77, Zn +2.06, O −2.48 to −2.41.", "Static permittivity, with the ions free and the cell held: 16.4 along a, 18.3 along b and 16.9 along c, with a mean of 17.2. Of the 13.0 that the ions add to the mean, 1.91 comes from the vibration at 287 cm⁻¹ (kinetic energy 81% O and 12% Tm), 1.70 from that at 233 cm⁻¹ (91% O) and 1.63 from that at 303 cm⁻¹ (80% O and 15% Zn). The lowest vibration that adds 0.1 or more is at 95 cm⁻¹ (61% Ba and 34% Tm), and adds 0.24. The polar vibrations' mean frequency, weighted by what each adds and taken over inverse squares, is 193 cm⁻¹.", "Optical vibrations at Γ, without the longitudinal shift, run from 57 to 628 cm⁻¹, and number 105. The lowest one's kinetic energy is 54% Tm, 21% Ba and 16% O, and the highest one's 99% O. With the field that a long polar wave brings, the polar vibrations reach 626 cm⁻¹ at most, so the highest frequency is still the 628 of one that isn't polar."]}, "run_times": {"this_calculation": ["Our DFT code, r²SCAN+rVV10 finite-difference Γ-point phonons with their ground state (36 atoms, 24 k-points): 19 min on 16 vCPUs (AMD EPYC).", "Our DFT code, r²SCAN DFPT permittivity and Born charges with their ground state (36 atoms, 24 k-points, 96-point k-mesh for the field's response in a reduced basis): 7.8 min on 16 vCPUs (Intel Xeon).", "Together these used 7.1 vCPU-hours."]}}